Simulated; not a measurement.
{"step": "SiCl3N(CH3)2* → N(CH3)2* + SiCl3*", "face": "NiSi₂(111)", "about": "Part of a network of reactions for the thermal atomic layer deposition of NiSi2 on itself. The slab was cut from the crystal at rev-vdW-DF2's lattice (a = 5.437 Å), and is 10.9 Å thick, with its lowest 50% of atoms held and Si outermost. In rev-vdW-DF2 it had the lowest surface energy of 18 endings of 9 low-index faces that aren't polar, each in its smallest cell, at chemical potentials midway between those of the film's equilibria with its two neighbouring solids. In rev-vdW-DF2's tests of this slab with Cl, CO and an adatom, a finer k-mesh than the energies' moved an energy of adsorption by up to 0.02 eV (2.5%), a wider cell (where the site was the same) by 0.009 eV (1.1%), and more held layers by 0.01 eV (1.2%), where the percentages are of those energies' mean size.", "method": "Plane-wave PAW DFT in our DFT code. rev-vdW-DF2 made the structures and vibrations, from starts that learned potentials proposed, and r²SCAN+rVV10, optB88-vdW and RPBE are single points on those structures. optB88-vdW is close kin to rev-vdW-DF2, so their agreement shows little, and RPBE has no dispersion, so it binds large fragments too weakly. A star marks what is adsorbed. Each fragment is alone in its cell on a clean face, where a film that grows is crowded and rough. Energies are electronic, with no zero-point energy unless they say so. The slab is Ni36Si72, with its lowest 54 atoms held, in a cell of 1.15 nm² by 30 Å, with a dipole correction. Its k-mesh is 2×2 shifted for structures and 3×3 shifted for energies, which are extrapolated from a Gaussian smearing of 0.2 eV. Each energy had a search for lower electronic states. rev-vdW-DF2's also tested for a magnet, and the other methods have spin only where it found one. Wavenumbers are with the slab held still, so by the reduced mass the stretch of a bond to one of its atoms is too low, by up to about half where that atom is much the lighter. Reactants and products are each at their lowest found, and apart, from runs that aren't among those timed here. For a metal complex that any cycle doses, a whole silane, H2, O2, O3 and N2O, that is only among the forms in which it lands from the gas. Free molecules and solids were relaxed in rev-vdW-DF2 too, in cells and meshes of their own, and each method has one cutoff for them and the slab. Atoms count as bonded within 1.22 times the sum of their covalent radii plus 0.1 Å, and hollows of different stacking aren't told apart.", "search": "The learned potential PET-MAD began 36 scans and 80 guesses with the bonds half made, and refined the lowest. Another learned potential climbed from 32 copies of the lowest tops. DFT tried 2 of the lowest paths, and a lower one may exist. Moves between sites and conformers are taken to be faster than the step. One calculator jumped between all these structures, which is the likely cause of any warning on its trajectory's energy.", "known_errors": ["Against 15 barriers of small molecules on Ru, Rh, Ir and NiAl, derived from measurements (three are those of functionals that match molecular beams, one of them RPBE), the mean absolute error was 0.41 eV (46% of the mean size) in rev-vdW-DF2, 0.50 (55%) in r²SCAN+rVV10, 0.35 (39%) in optB88-vdW and 0.16 (18%) in RPBE. On average rev-vdW-DF2 put the 7 from the gas 0.56 eV (77%) too low, the 5 splittings on the surface 0.29 eV (31%) too low and the 3 recombinations 0.28 eV (22%) too high. In rev-vdW-DF2, 29 differences between them of over 0.2 eV (0.87 on average) were 58% off, and 86% had the right sign. So rev-vdW-DF2 missed our pass mark (0.2 eV and 25%, with differences under 50% off and 85% right in sign). RPBE met it. Trends between faces are barely tested. No measured case had a halogen, a precursor or a large ligand, or was on Mo or a silicide.", "A random 162 steps were searched again on PET-MAD alone, about three times as hard and from another seed. In rev-vdW-DF2 its top was over 0.1 eV lower (about 14% of a typical barrier) in 24, and that much higher in 11. Only 10 of the lower ones were converged saddles that lead to the products, and those were at most 0.5 eV lower.", "As a test of the program alone, VASP made r²SCAN+rVV10 single points on the same structures for 1099 steps of smaller fragments without spin. Its barriers differed from our DFT code's by a mean 0.004 eV (0.6% of their mean size), and by at most 0.03."], "outcome": "On the lowest proposed path DFT couldn't converge this step's saddle, so the barrier is only an estimate, which may be too high or too low. The top is no stationary point: DFT relaxed it with its reacting coordinates held where PET-MAD's path was highest, and with springs on any other bond within the adsorbate that was about to part. Its distances from the slab were held too, as a first relaxation slid away from that point or was otherwise unsound. ", "reaction_energy_eV": {"rev-vdW-DF2": -0.75, "r²SCAN+rVV10": -0.86, "optB88-vdW": -0.73, "RPBE": -0.57, "range": "0.29 eV, 40% of their mean size (0.13 eV without RPBE)", "signs": "agree"}, "in_rev-vdW-DF2": {"apart": {"SiCl3N(CH3)2*": "no bond to the slab", "N(CH3)2*": "N to 1 Si", "SiCl3*": "Si to 1 Si"}, "at_the_top": {"bonds_to_the_slab_Å": {"N5–Si(s)": [1.94], "Si10–Si(s)": [2.54]}, "own_bonds_Å": {"C1–N5": 1.5, "N5–C6": 1.5, "N5–Si10": 1.99, "Si10–Cl11": 2.17, "Si10–Cl12": 2.18, "Si10–Cl13": 2.2}, "bader_charge_e": -0.69, "bader_charges_e": {"C1": 0.24, "N5": -1.46, "C6": 0.25, "Si10": 2.14, "Cl11": -0.7, "Cl12": -0.7, "Cl13": -0.7}, "work_function_eV": {"clean": 4.74, "with_it": 5.06}, "largest_move_of_a_slab_atom_Å": 0.22, "wavenumbers_cm-1": "40i 38 60 63 106 125 133 184 219 231 238 243 270 278 286 296 353 407 434 465 520 835 964 1067 1085 1145 1188 1378 1405 1411 1428 1435 1452 2939 2944 3021 3025 3040 3071", "structure_Å": "C1 0.00 0.00 2.49; H2 0.23 0.11 3.55; H3 -1.09 -0.04 2.34; H4 0.41 0.86 1.94; N5 0.60 -1.28 1.97; C6 -0.13 -2.42 2.63; H7 -1.19 -2.37 2.33; H8 -0.06 -2.32 3.72; H9 0.29 -3.37 2.31; Si10 2.54 -1.32 2.42; Cl11 2.17 -1.22 4.55; Cl12 3.04 -3.43 2.66; Cl13 3.30 0.74 2.51; Si(s) 0.15 -1.35 0.09; Si(s) 3.71 -1.38 0.16"}}, "notes": ["SiCl3N(CH3)2* is taken as it lands from the gas, with no full bond from its Si to the slab. A form with one may be much lower, and may be the one in which it lands on another face.", "Past the top further bonds part, to give N(CH3)2* + SiCl2* + Cl*, so the path doesn't end at the equation's products, and any backward rate follows only from detailed balance.", "In RPBE the reactant lies above the free molecule at this structure, so that method's rates here mean little."], "run_times": ["a search for a fragment's poses with the learned potential PET-MAD (121 atoms): 1,035 s on 16 vCPUs (Intel Xeon).", "a search for a step's saddles with the learned potential PET-MAD (121 atoms): 6,300 s on 16 vCPUs (AMD EPYC).", "rev-vdW-DF2 search for a saddle and its ends in our DFT code, with the learned potential PET-MAD choosing the steps (121 atoms): 7,386 s on 16 vCPUs (AMD EPYC).", "rev-vdW-DF2 relaxation of a slab in our DFT code (108 atoms): 33 s on 16 vCPUs (AMD EPYC).", "rev-vdW-DF2 single point on a slab in our DFT code, with a search for lower electronic states, 3 runs (108 to 121 atoms): 26 to 389 s each on 16 vCPUs (AMD EPYC).", "r²SCAN+rVV10 single point on a slab in our DFT code, with a search for lower electronic states, 2 runs (108 to 121 atoms): 154 to 716 s each on 16 vCPUs (AMD EPYC, Intel Xeon).", "optB88-vdW single point on a slab in our DFT code, with a search for lower electronic states, 2 runs (108 to 121 atoms): 47 to 56 s each on 16 vCPUs (AMD EPYC).", "RPBE single point on a slab in our DFT code, with a search for lower electronic states, 2 runs (108 to 121 atoms): 34 to 81 s each on 16 vCPUs (AMD EPYC).", "searches for saddles and their ends with a learned potential, and not DFT (121 atoms): 25 s on one shared H100.", "rev-vdW-DF2 relaxation of a held top in our DFT code, with the learned potential PET-MAD choosing the steps (121 atoms): 106 s on 16 vCPUs (AMD EPYC).", "rev-vdW-DF2 force constants of an adsorbate by finite differences in our DFT code, 3 runs (121 atoms): 397 to 531 s each on 16 vCPUs (AMD EPYC)."]}